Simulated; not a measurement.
{"formula": "C17H16BrNO3S", "space_group": "P-1", "property": "Bader charges", "method": {"name": "r²SCAN+rVV10, with Bader's analysis of the density", "program": "our DFT code", "known_error": "In our tests on over 100 crystals, our DFT code's and VASP's mean charges of an element differed by 0.01 e in the median, and by about 0.3 e at most, in perchlorates, where our DFT code's match a calculation with all the electrons."}, "notes": ["Sites are numbered by element in the order of the structure's list, and are given only where an element's atoms differ by 0.05 e or more.", "A Bader charge is not an oxidation state: in a salt it's usually smaller, and in an alloy it also counts how the atoms share the space.", "Our own script averages the atoms' charges, and gives any maximum of the density on a bond between two like atoms of a non-metal or metalloid to those atoms.", "The remaining notes are on the crystal's structure and ground state.", "In a crystal of molecules, the gap in r²SCAN+rVV10 was typically 35 to 45% narrower than by G₀W₀ in our tests."], "values": {"mean_charges_e": {"C": 0.07, "H": 0.06, "O": -1.29, "N": -1.43, "S": 3.17, "Br": -0.09}, "charges_of_unlike_sites_e": {"C1": -0.22, "C2": -0.03, "C3": 0.85, "C4": 0.35, "C5": -0.02, "C6": 0.0, "C7": -0.03, "C8": 0.02, "C9": 0.0, "C10": -0.03, "C11": 0.0, "C12": -0.01, "C13": 0.01, "C14": -0.11, "C15": 0.01, "C16": 0.46, "C17": -0.03, "H1": 0.07, "H2": 0.09, "H3": 0.08, "H4": 0.06, "H5": 0.11, "H6": 0.1, "H7": 0.1, "H8": 0.06, "H9": 0.03, "H10": 0.03, "H11": 0.08, "H12": 0.03, "H13": 0.04, "H14": 0.06, "H15": 0.03, "H16": 0.06, "O1": -1.11, "O2": -1.38, "O3": -1.39}, "mean_basin_volumes_Å3": {"C": 9.8, "H": 6.6, "O": 17.0, "N": 11.3, "S": 5.6, "Br": 35.8}}, "structure": {"cell": {"a": 8.066, "b": 8.732, "c": 12.279, "alpha": 96.3, "beta": 90.48, "gamma": 116.67}, "sites": [["C", "2i", 0.0281, 0.3161, 0.1535], ["C", "2i", 0.0326, 0.4777, 0.1752], ["C", "2i", 0.0632, 0.961, 0.2761], ["C", "2i", 0.1214, 0.2097, 0.4018], ["C", "2i", 0.1353, 0.2846, 0.0739], ["C", "2i", 0.142, 0.3699, 0.4491], ["C", "2i", 0.1476, 0.6095, 0.1173], ["C", "2i", 0.169, 0.9576, 0.3812], ["C", "2i", 0.2055, 0.1233, 0.451], ["C", "2i", 0.2508, 0.4188, 0.0179], ["C", "2i", 0.248, 0.4425, 0.5486], ["C", "2i", 0.26, 0.5834, 0.0393], ["C", "2i", 0.3091, 0.194, 0.5499], ["C", "2i", 0.3284, 0.3538, 0.5976], ["C", "2i", 0.346, 0.9553, 0.3378], ["C", "2i", 0.3706, 0.0453, 0.2357], ["C", "2i", 0.387, 0.7294, 0.9804], ["H", "2i", 0.0564, 0.502, 0.7653], ["H", "2i", 0.0661, 0.1541, 0.7504], ["H", "2i", 0.0785, 0.4382, 0.4108], ["H", "2i", 0.0872, 0.8452, 0.4226], ["H", "2i", 0.129, 0.1576, 0.0567], ["H", "2i", 0.1471, 0.734, 0.1309], ["H", "2i", 0.2668, 0.5673, 0.5873], ["H", "2i", 0.3326, 0.3943, 0.955], ["H", "2i", 0.3369, 0.8265, 0.9793], ["H", "2i", 0.3247, 0.8227, 0.3163], ["H", "2i", 0.3726, 0.127, 0.5898], ["H", "2i", 0.3997, 0.6838, 0.8961], ["H", "2i", 0.4389, 0.1859, 0.2559], ["H", "2i", 0.4456, 0.0083, 0.1734], ["H", "2i", 0.4649, 0.0238, 0.3972], ["H", "2i", 0.5266, 0.794, 0.0216], ["O", "2i", 0.1838, 0.9874, 0.1901], ["O", "2i", 0.2151, 0.0073, 0.8486], ["O", "2i", 0.2179, 0.7869, 0.7019], ["N", "2i", 0.0212, 0.1081, 0.3049], ["S", "2i", 0.1171, 0.8517, 0.7738], ["Br", "2i", 0.471, 0.4504, 0.7337]], "relaxed_in": "r²SCAN+rVV10", "starting_structure": "a measured one from the Crystallography Open Database"}, "ground_state": {"method": "r²SCAN+rVV10", "program": "our DFT code", "energy_above_hull_meV_per_atom": 241, "magnetic_order": "none"}, "notes_on_the_results": {"notes": ["The basins leave out 2% of the cell, where the density is under 0.001 electrons per bohr³.", "The remaining notes are on the crystal's structure and ground state.", "Its volume ends 5% smaller than in the measured structure from which it began. The calculation leaves out thermal and zero-point expansion."]}, "run_times": {"this_property": ["Our DFT code, r²SCAN+rVV10 single point with Bader charges (78 atoms, 75 k-points): 84 s on 16 vCPUs (Intel Xeon)."]}}